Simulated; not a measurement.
{"formula": "TiNiZn2", "space_group": "I4/mmm", "property": "electric field gradients and quadrupole couplings", "method": {"name": "r²SCAN", "program": "our DFT code", "known_error": "In our tests on 74 crystals, 83 quadrupole couplings of various elements lay typically 10% from the measured ones, and within 25% four times in five, though small ones can be far off."}, "notes": ["The gradients are for atoms at rest. Vzz is the tensor's principal value of largest size. A coupling is the size of eQVzz/h, for the isotope's tabulated quadrupole moment Q (Stone, IAEA, INDC(NDS)-0833, 2021). A site's number counts its element's sites in the structure's order.", "The gradient at Ni is less sure than the known error says. In our repeats of gradients over 0.3 × 10²¹ V/m² that passed our other checks, our DFT code's and VASP's sizes differed by over a quarter at 17 of 48 sites of Ni and 12 of 44 of Ir, against 4% of all others."], "caution": "Some of these results are doubtful; see the notes after them.", "structure": {"cell": {"a": 4.25, "c": 11.876}, "sites": [["Ti", "4e", 0, 0, 0.14], ["Ni", "4d", 0, 0.5, 0.25], ["Zn", "4c", 0, 0.5, 0], ["Zn", "4e", 0, 0, 0.3687]], "relaxed_in": "r²SCAN", "starting_structure": "a calculated one from the Alexandria database"}, "values": {"sites": {"Ti": {"Vzz_1e21_V_per_m2": -2.23, "asymmetry": 0.0, "isotope": "49Ti", "quadrupole_coupling_size_MHz": 13.3, "highest_NQR_line_MHz": 2.86}, "Ni": {"Vzz_1e21_V_per_m2": 1.88, "asymmetry": 0.0, "isotope": "61Ni", "quadrupole_coupling_size_MHz": 7.37, "highest_NQR_line_MHz": 3.68}, "Zn1": {"Vzz_1e21_V_per_m2": -4.02, "asymmetry": 0.64, "Vzz_axis": "at right angles to c", "isotope": "67Zn", "quadrupole_coupling_size_MHz": 11.8, "highest_NQR_line_MHz": 3.32}, "Zn2": {"Vzz_1e21_V_per_m2": 3.18, "asymmetry": 0.0, "Vzz_axis": "along c (towards a neighbouring Ti)", "isotope": "67Zn", "quadrupole_coupling_size_MHz": 9.39, "highest_NQR_line_MHz": 2.82}}}, "ground_state": {"method": "r²SCAN", "program": "our DFT code", "energy_above_hull_meV_per_atom": 29, "magnetic_order": "none"}, "notes_on_the_results": {"notes": ["At Ti and Ni, a coarser mesh of k-points may change the gradient by up to a quarter, or by 0.04 × 10²¹ V/m² where it is small.", "The remaining notes are on the crystal's structure and ground state.", "Another structure of this formula, one from OQMD in space group F-43m, lies 8 meV per atom below the crystal."]}, "run_times": {"this_property": ["Our DFT code, r²SCAN single point with electric field gradients (8 atoms, 4,000 k-points): 17 s on 16 vCPUs (AMD EPYC).", "Our DFT code, r²SCAN single point with electric field gradients (8 atoms, 1,728 k-points): 29 s on 4 vCPUs (AMD EPYC).", "Together these used 6.5 vCPU-minutes."]}}